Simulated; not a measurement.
{"material": "amorphous In₄₇Sn₃₀Zr₂₃ oxide", "nominal_atomic_percent": {"In": 17.0, "O": 63.83, "Sn": 10.85, "Zr": 8.32}, "how_its_cells_were_made": "The learned potential PET-MAD-S 1.6 cooled 6 melts of about 100 atoms (starting temperature 3500 to 4300 K) at 77 to 260 K/ps, with its pressure corrected to DFT's, to 45% of their starting temperature, and then to 300 K in a few ps. VASP, in r²SCAN+rVV10 without spin, then relaxed each glass's atoms and volume at 0 K. Springs kept the hot anions from pairing. So fast a quench leaves more disorder than a real glass has, and the composition may really crystallise or unmix.", "cells": 6, "density": {"method": "The volume that VASP's r²SCAN+rVV10 gave after the learned potential's quench.", "known_error": "It was 4% from the measured density (root mean square) in 45 oxide glasses and dense films.", "g_per_cm3": 6.53}, "thermal_conductivity": {"method": "Calculated by the harmonic theory of Allen and Feldman, in r²SCAN+rVV10 without spin, by our plane-wave PAW DFT code. That relaxed each cell's atoms again at its volume, to 0.003 eV/Å, and found its force constants by perturbation theory, at 500 eV and Γ. They were interpolated to 4×4×4 wavevectors, with the long-ranged forces of the Born charges. A mode's diffusivity sums its couplings to the others by the heat flux, and we gave that sum's delta function a Gaussian's standard deviation of 1 to 1.1 meV, which is four spacings of the lower half of the modes. The modes have Bose–Einstein statistics, and the structure is frozen at every temperature. Anharmonicity, the long free paths of sound waves, any electrons' heat and a film's interfaces are left out.", "known_error": "It usually reads low, and it failed its check on films. For about 55 bulk oxide glasses at room temperature, it gave a median 0.8 of the measured value, and 0.65 to 1.1 for eight in ten. About a quarter of those were measured as diffusivities, which we multiplied by our own heat capacities. For 19 oxide and nitride films the median was 0.8 too, but that range was 0.5 to 1.6, and it predicted the changes between one laboratory's films no better than assuming none. In–Zn and In–Ga–Zn oxides read 0.45 to 0.75, and no oxide of Hf or Zr could be checked. Other temperatures are nearly unchecked, and the cold values can be much lower still, as Si₃N₄'s was at 100 K.", "numerical_tests": "In tests on three to fourteen oxide cells each, other k-points, a higher cutoff or HSE06 moved the value at 300 K by under 2%. Twice the atoms moved Al₂O₃'s by 2%, and SiO₂'s by −1 ± 8%. VASP's force constants, with our own sum, agreed within 3% in two cells.", "cautions": ["Some of these results are doubtful; see the notes after them."], "at_300_k_w_per_m_k": 0.874, "its_standard_error_over_the_cells": 0.02, "by_cell_at_300_k_w_per_m_k": {"1": 0.84, "2": 0.87, "3": 0.857, "4": 0.86, "5": 0.962, "6": 0.856}, "thermal_diffusivity_at_300_k_mm2_per_s": 0.348, "by_temperature_w_per_m_k": {"100 K": 0.457, "150 K": 0.621, "200 K": 0.737, "250 K": 0.818, "300 K": 0.874, "400 K": 0.943, "500 K": 0.98, "600 K": 1.0}, "notes_on_the_results": {"cautions": ["In cell 5, some interpolated modes away from Γ are imaginary, and are left out."]}}, "minimum_thermal_conductivity": {"method": "Cahill and Pohl's formula, for comparison, with the speeds of sound from Voigt's averages of VASP's r²SCAN+rVV10 elastic constants. For those a learned potential proposed how the ions follow a strain.", "known_error": "For about 75 oxides and nitrides, the value at 300 K was a median 1.0 times the measured one, and 0.7 to 1.6 for eight in ten. Such cells' Young's moduli average about a fifth under the measured ones, so the speeds are probably a tenth low.", "longitudinal_and_transverse_speeds_km_per_s": [5.19, 2.62], "at_300_k_w_per_m_k": 0.94, "at_high_temperature_w_per_m_k": 1.1}, "thermodynamics": {"method": "Our harmonic sums over the same r²SCAN+rVV10 modes of our DFT code, at constant volume.", "known_error": "They weren't checked against measurements. They leave out anharmonicity, expansion, the glass transition and the configurational entropy.", "heat_capacity_j_per_g_k": {"100 K": 0.164, "150 K": 0.245, "200 K": 0.306, "250 K": 0.352, "300 K": 0.384, "400 K": 0.425, "500 K": 0.448, "600 K": 0.462}, "vibrational_entropy_at_300_k_j_per_k_and_mole_of_atoms": 20.8, "zero_point_energy_mev_per_atom": 64.6}, "vibrations": {"method": "Our sums over the same harmonic r²SCAN+rVV10 modes and Allen–Feldman diffusivities of our DFT code, with the cells pooled. A participation ratio is 1 where all atoms share a mode's energy equally.", "known_error": "They weren't checked against measurements. In four cells of various glasses, VASP's wavenumbers agreed within about 5 cm⁻¹ (root mean square). So small a cell describes the lowest band poorly, and overstates a localised mode's participation ratio.", "columns": ["per cent of the modes", "their mean diffusivity in mm²/s", "per cent of the conductivity at 300 K", "their mean participation ratio at Γ", "per cent of the infrared intensity at Γ, by the Born charges of every cell"], "by_wavenumber_per_cm": {"0 to 50": [1.6, 0.941, 5.7, 0.19, 0.2], "50 to 100": [7.9, 0.492, 14.3, 0.25, 1.3], "100 to 150": [10.7, 0.447, 17.3, 0.3, 2.2], "150 to 200": [9.6, 0.409, 13.8, 0.37, 4.7], "200 to 250": [9.0, 0.328, 9.9, 0.4, 7.8], "250 to 300": [8.1, 0.262, 6.8, 0.38, 8.6], "300 to 350": [7.2, 0.256, 5.6, 0.33, 10.9], "350 to 400": [6.7, 0.275, 5.3, 0.31, 15.2], "400 to 450": [6.7, 0.292, 5.2, 0.3, 13.7], "450 to 500": [6.8, 0.296, 5.0, 0.3, 11.5], "500 to 550": [6.3, 0.284, 4.0, 0.29, 8.2], "550 to 600": [5.9, 0.264, 3.2, 0.27, 5.7], "600 to 650": [4.9, 0.238, 2.2, 0.23, 3.6], "650 to 700": [4.1, 0.189, 1.3, 0.16, 3.0], "700 to 750": [2.9, 0.124, 0.5, 0.11, 2.3], "750 to 800": [1.3, 0.067, 0.1, 0.05, 0.8], "800 to 850": [0.3, 0.012, 0.0, 0.02, 0.2], "850 to 900": [0.1, 0.011, 0.0, 0.01, 0.1]}}, "dielectric_response": {"method": "Perturbation theory in r²SCAN+rVV10 by our DFT code, on a shifted 2×2×2 mesh, with the ions' part from the harmonic modes at Γ. One soft mode can dominate that part in a cell, so these are medians over every cell.", "known_error": "These weren't themselves checked against measurements. In 356 oxide cells both constants were a median 2% above those of a method in VASP, whose static constant erred by about 25% against measured oxides. That one was 1.6 to 1.8 times too high for five of nine films with much La or Zr, and only 0.4 to 0.6 of the four highest measured constants, those of Nb₂O₅, SrTa₂O₆, LaLuO₃ and a bismuth borate.", "electronic_dielectric_constant": 4.44, "static_dielectric_constant": 17.5, "mean_born_charges_e": {"In": 3.37, "O": -2.25, "Sn": 4.14, "Zr": 5.01}}, "notes_on_the_results": {"remarks": ["1 of the 6 melts showed Bragg peaks at first, and ended amorphous only when cooled again, faster."]}, "run_times": ["r²SCAN+rVV10 relaxation, perturbation theory with a field and Allen–Feldman sums in our DFT code, 6 runs (97 to 102 atoms): 557 to 663 s each on 16 vCPUs (AMD EPYC)."]}